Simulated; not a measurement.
{"formula": "AgScF4", "space_group": "Cmmm", "property": "Bader charges", "method": {"name": "r²SCAN, with Bader's analysis of the density", "program": "our DFT code", "known_error": "In our tests on over 100 crystals, our DFT code's and VASP's mean charges of an element differed by 0.01 e in the median, and by about 0.3 e at most, in perchlorates, where our DFT code's match a calculation with all the electrons."}, "notes": ["A Bader charge is not an oxidation state: in a salt it's usually smaller, and in an alloy it also counts how the atoms share the space.", "Our own script averages the atoms' charges, and gives any maximum of the density on a bond between two like atoms of a non-metal or metalloid to those atoms.", "The remaining notes are on the crystal's structure and ground state.", "r²SCAN puts Cu's and Ag's filled d levels too high, so such a compound's gap is typically 1 to 2 eV too narrow, and can close."], "values": {"mean_charges_e": {"Ag": 0.82, "Sc": 2.24, "F": -0.77}, "mean_basin_volumes_Å3": {"Ag": 19.8, "Sc": 8.4, "F": 16.1}}, "structure": {"cell": {"a": 7.469, "b": 7.647, "c": 3.251}, "sites": [["Ag", "2a", 0, 0, 0], ["Sc", "2c", 0.5, 0, 0.5], ["F", "4h", 0.2371, 0, 0.5], ["F", "4i", 0, 0.3325, 0]], "relaxed_in": "r²SCAN", "starting_structure": "a calculated one from the Alexandria database"}, "ground_state": {"method": "r²SCAN", "program": "our DFT code", "energy_above_hull_meV_per_atom": 75, "magnetic_order": "none"}, "run_times": {"this_property": ["Our DFT code, r²SCAN single point with Bader charges (6 atoms, 400 k-points): 8 s on 4 vCPUs (Intel Xeon)."]}}